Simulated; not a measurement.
{"formula": "Cs2MnTiS4", "space_group": "Fddd", "property": "band gap", "method": {"name": "HSE06, without phonons or spin–orbit coupling", "program": "dft", "known_error": "In our tests on 44 magnetic insulators of 3d metals, HSE06 missed the measured gap, mostly an edge of absorption, by 0.7 eV on average, and was usually too wide."}, "notes": ["HSE06's band edges were sought on its k-mesh, at points where the ground state's bands lie at or near their edges, and where its own levels pointed to a narrower gap. So a place that symmetry doesn't fix is usually taken from those bands, and is only rough.", "Coordinates of k are in the reciprocal axes of the conventional cell.", "The remaining notes are on the crystal's structure and ground state.", "r²SCAN+rVV10 can choose the wrong magnetic order, or give one to a crystal that really has none."], "structure": {"origin_choice": 2, "cell": {"a": 5.867, "b": 13.774, "c": 24.383}, "sites": [["Cs", "16g", 0.125, 0.125, 0.3006], ["Mn", "8a", 0.125, 0.125, 0.125], ["Ti", "8b", 0.125, 0.125, 0.625], ["S", "32h", 0.1118, 0.281, 0.8239]], "relaxed_in": "r²SCAN+rVV10", "starting_structure": "a calculated one from the Alexandria database"}, "values": {"band_gap_eV": 2.28, "gap_type": "indirect", "valence_top_at": "near k = (0.49, 0.09, 0.06)", "conduction_bottom_at": "Γ", "least_direct_gap_eV": 2.78, "least_direct_gap_at": "near k = (0.29, 0, 0)"}, "ground_state": {"method": "r²SCAN+rVV10", "program": "dft", "energy_above_hull_meV_per_atom": 10, "band_gap_eV": 1.24, "magnetic_order": "antiferromagnetic"}, "run_times": {"this_property": ["HSE06 single point with band energies (16 atoms, 24 k-points, bands at 2 k-points, spin-polarised): 88 s on 16 vCPUs (Intel Xeon)."]}}